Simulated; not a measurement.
{"formula": "TaIrCu", "space_group": "Imm2", "property": "electric field gradients and quadrupole couplings", "method": {"name": "r²SCAN", "program": "dft", "known_error": "These runs use's own PAW data, which differ from the ground state's."}, "notes": ["The gradients are for atoms at rest. Vzz is the tensor's principal value of largest size. A coupling is the size of eQVzz/h, for the isotope's tabulated quadrupole moment Q (Stone, IAEA, INDC(NDS)-0833, 2021).", "Spin–orbit coupling is left out, which can move the gradients at and beside Ta and Ir. In our tests it moved some heavy elements' by next to nothing, and Bi's in Bi₂Se₃ by over half."], "caution": "Some of these results are doubtful; see the notes after them.", "structure": {"cell": {"a": 2.856, "b": 3.737, "c": 8.172}, "sites": [["Ta", "2a", 0, 0, 0], ["Ir", "2a", 0, 0, 0.3317], ["Cu", "2a", 0, 0, 0.6701]], "relaxed_in": "r²SCAN", "starting_structure": "a calculated one from the Alexandria database"}, "values": {"sites": {"Ta": {"Vzz_1e21_V_per_m2": -5.08, "asymmetry": 0.12, "isotope": "181Ta", "quadrupole_coupling_size_MHz": 389, "highest_NQR_line_MHz": 83.3}, "Ir": {"Vzz_1e21_V_per_m2": 12.8, "asymmetry": 0.67, "Vzz_axis": "along b", "isotope": "191Ir", "quadrupole_coupling_size_MHz": 254, "highest_NQR_line_MHz": 136}, "Cu": {"Vzz_1e21_V_per_m2": 0.59, "asymmetry": 0.07, "isotope": "63Cu", "quadrupole_coupling_size_MHz": 3.13, "highest_NQR_line_MHz": 1.57}}}, "ground_state": {"method": "r²SCAN", "program": "dft", "energy_above_hull_meV_per_atom": 46, "magnetic_order": "none"}, "notes_on_the_results": {"notes": ["By Löwdin's projections in the DFT code, Ir's d orbitals hold 8.01 electrons, and dxy + dx²−y² − (dxz + dyz)/2 − dz² is 0.00, with z along the axis of Vzz. These counts move charge from anions to cations, so they compare only between sites with like neighbours, and to about 0.03 electron. A positive imbalance makes Vzz more positive, but uneven p orbitals, which aren't counted, often outweigh it.", "The gradient at Ir is less sure than the known error says.", "At Ta and Cu, a coarser mesh of k-points may change the gradient by up to a quarter, or by 0.04 × 10²¹ V/m² where it is small."]}, "run_times": {"this_property": ["r²SCAN single point with electric field gradients (3 atoms, 24,000 k-points): 3.2 min on 4 vCPUs (Intel Xeon).", "r²SCAN single point with electric field gradients on a coarser k-mesh as a check (3 atoms, 9,000 k-points): 70 s on 4 vCPUs (Intel Xeon).", "r²SCAN single point (3 atoms, 4,608 k-points): 32 s on 4 vCPUs (AMD EPYC).", "Together these used 20 vCPU-minutes."]}}